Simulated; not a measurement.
{"formula": "Bi2MgHfO6", "space_group": "R3", "property": "refractive index and optical absorption", "method": {"name": "r²SCAN with spin–orbit coupling, by independent particles, with the shift that would give HSE06's gap without the coupling, and without excitons, local fields or phonons", "program": "dft", "known_error": "In our tests it missed 15 measured gaps of compounds of Tl, Pb or Bi by 0.4 eV on average, mostly too low, and eight refractive indices were 4% too high."}, "notes": ["Each transition is smeared by 0.1 eV, which limits how well an onset is placed.", "The remaining notes are on the crystal's structure and ground state.", "With spin–orbit coupling a gap in r²SCAN is usually too narrow, so it needn't be nearer the real one than the gap without."], "structure": {"cell": {"a": 5.723, "c": 14.336}, "sites": [["Bi", "3a", 0, 0, 0], ["Bi", "3a", 0, 0, 0.4974], ["Mg", "3a", 0, 0, 0.7142], ["Hf", "3a", 0, 0, 0.2148], ["O", "9b", 0.0991, 0.3613, 0.7781], ["O", "9b", 0.1048, 0.7502, 0.2783]], "relaxed_in": "r²SCAN", "starting_structure": "a guess, made by putting other elements into a known structure and scaling its cell"}, "values": {"refractive_index_at_long_wavelengths": 2.3, "electronic_permittivity": 5.28, "refractive_index_at_589_nm": 2.4, "refractive_index_at_589_nm_by_polarisation": {"across c": 2.42, "along c": 2.35}, "birefringence_at_long_wavelengths": 0.059, "birefringence_at_589_nm": 0.078, "abbe_number": 17, "onset_of_direct_absorption_at_1_per_μm_eV": 3.87, "onset_above_band_gap_eV": 0.07, "onset_of_direct_absorption_at_10_per_μm_eV": 3.94, "direct_absorption_at_589_nm_per_μm": 0, "efficiency_of_an_ideal_solar_cell_0.5_μm_thick_by_direct_absorption_percent": 0.1}, "ground_state": {"method": "r²SCAN", "program": "dft", "energy_above_hull_meV_per_atom": 39, "magnetic_order": "none"}, "notes_on_the_results": {"notes": ["Every transition is moved up by 0.66 eV, which without the coupling would make the least direct gap 4.34 eV, as in HSE06. The coupling narrows r²SCAN's least direct gap by 0.47 eV, to 3.21 eV, which the shift makes 3.87 eV. It narrows r²SCAN's band gap by 0.47 eV, and the same change turns the 4.27 eV in HSE06 into 3.80 eV.", "Up to 11 eV, the mean ε₂, smoothed by 0.1 eV, has peaks of 4.6 at 4.3 eV, 6.6 at 5.9 eV and 6.8 at 7.4 eV.", "Without the coupling, by the same functional and shift, absorption would reach 1 per μm at 4.34 eV, which is 0.07 eV above its band gap of 4.27 eV; the index at 589 nm would be 2.33; the Abbe number would be 22.3; a film's efficiency would be 0.0%.", "The remaining notes are on the crystal's structure and ground state.", "Without spin–orbit coupling, a wide gap in r²SCAN of an oxide of Bi is typically within about 10% of the measured edge of absorption."]}, "run_times": {"this_property": ["r²SCAN single point (10 atoms, 4×4×4 k-mesh): 7 s on 4 vCPUs (AMD EPYC).", "HSE06 single point with band energies (10 atoms, 50 k-points, bands at 4 k-points): 20 s on 16 vCPUs (AMD EPYC).", "r²SCAN+SOC single point with band energies (10 atoms, 4×4×4 k-mesh, with a search for the band edges over many further k-points): 16 s on 16 vCPUs (AMD EPYC).", "r²SCAN+SOC single point with independent-particle optics (10 atoms, 98 k-points, 6,272-point k-mesh for the optics, 172 bands): 10 min on 16 vCPUs (AMD EPYC).", "r²SCAN single point with independent-particle optics (10 atoms, 98 k-points, 6,272-point k-mesh for the optics, 86 bands): 1.8 min on 16 vCPUs (AMD EPYC).", "r²SCAN single point with independent-particle optics (10 atoms, 5×5×5 k-mesh, 86 bands, k·p interpolation between the k-points): 29 s on 4 vCPUs (AMD EPYC).", "Together these used 3.5 vCPU-hours."]}}